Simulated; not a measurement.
{"formula": "SrHF", "space_group": "Pnma", "property": "relaxed structure and formation energy", "method": {"name": "r²SCAN", "program": "dft", "known_error": "On oxides and halides in our tests, it missed measured formation enthalpies by 0.07 eV per atom and volumes by 1% on average. Its competing phases and elements may have used any of our builds. Put on one zero, their energies agreed within 0.13 meV per atom in nine of ten, but about one magnetic run in fifty ended in another state."}, "notes": ["A learned potential took the relaxation's first steps, and DFT finished it. No distortion of lower symmetry was looked for, except any that an order of spins or orbitals brings, so the crystal may be unstable against one.", "The hull is built from a list of measured and predicted phases of these elements, in the same method. Most of those were relaxed by a learned potential and then loosely by DFT, which in a few left the potential's cell as it was.", "The formation energy leaves out zero-point energy, which matters with so much hydrogen.", "The formation energy is relative to fcc Sr (ferromagnetic in r²SCAN, unlike the real metal; the moments lower that metal by about 8 meV per Sr atom), H₂ molecules and F₂ molecules.", "Our list of phases has no other structure of this formula, so none was compared.", "The gap in r²SCAN is typically 20 to 30% too narrow, by our tests."], "values": {"formation_energy_eV_per_atom": -2.436, "energy_above_hull_meV_per_atom": 15, "cohesive_energy_eV_per_atom": 4.11, "band_gap_eV": 4.08, "gap_is_direct": false, "least_direct_gap_eV": 4.25, "density_g_per_cm3": 3.64, "volume_Å3_per_atom": 16.38, "magnetic_order": "none", "dimensions_of_bonding": 3, "is_polar": false, "nearest_neighbours_Å": {"Sr–F": 2.5, "Sr–H": 2.52}, "neighbours": {"Sr": "4 F (1 at 2.50 and 3 at 2.51 Å) and 4 H (3 at 2.52 and 1 at 2.53 Å) [SrF₄H₄ cube]", "H": "4 Sr (3 at 2.52 and 1 at 2.53 Å)", "F": "4 Sr (1 at 2.50 and 3 at 2.51 Å)"}, "lowest_mixture_of_other_formulas": [{"formula": "SrF2", "space_group": "Fm-3m", "share_of_atoms": 0.5, "formation_energy_eV_per_atom": -4.24, "structure_is_from": "the Materials Project"}, {"formula": "SrH2", "space_group": "Pnma", "share_of_atoms": 0.5, "formation_energy_eV_per_atom": -0.661, "structure_is_from": "the Materials Project"}], "energy_above_that_mixture_meV_per_atom": 15}, "structure": {"cell": {"a": 8.21, "b": 4.115, "c": 5.817}, "sites": [["Sr", "4c", 0.1258, 0.25, 0.245], ["H", "4c", 0.3775, 0.25, -0.0036], ["F", "4c", 0.3736, 0.25, 0.4966]], "relaxed_in": "r²SCAN", "before_relaxation": {"source": "a calculated one from the Open Quantum Materials Database", "space_group": "Pnma", "cell": {"a": 8.151, "b": 4.091, "c": 5.755}, "sites": [["Sr", "4c", 0.1253, 0.25, 0.2504], ["H", "4c", 0.3778, 0.25, 0.0007], ["F", "4c", 0.3733, 0.25, 0.5009]]}}, "notes_on_the_results": {"notes": ["Through its 4 H and 4 F, Sr shares edges with 12 Sr.", "The relaxed crystal is itself among the listed phases, one from OQMD.", "No moments survive from a start with parallel spins.", "The band gap is indirect, from a point near k = (0, 0, 0.46) to a point near k = (0, 0.45, 0). The least direct gap lies at a point near k = (0, 0.38, 0). Here k is in the reciprocal axes of the conventional cell."]}, "run_times": {"relaxation_and_ground_state": ["The learned potential PET-MAD, first guess at the structure, which DFT may not use (12 atoms): 9 s on 4 vCPUs (AMD EPYC).", "r²SCAN single point, 2 runs (12 atoms): 15 s (48 k-points, spin-polarised) and 16 s (210 k-points) on 4 vCPUs (Intel Xeon).", "r²SCAN relaxation (12 atoms, 48 k-points, 5 steps): 13 s on 4 vCPUs (Intel Xeon).", "r²SCAN single point with band energies, 3 runs (12 atoms, 48 k-points): from 10 s (bands at 29 k-points) to 13 s (bands at 88 k-points) on 4 vCPUs (Intel Xeon), summing to 33 s.", "Together these used 5.7 vCPU-minutes."]}}